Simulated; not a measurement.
{"formula": "Hf3Al", "space_group": "P6_3/mmc", "property": "orbital make-up of the electronic states", "method": {"name": "r²SCAN, with Löwdin's projections of the states", "program": "our DFT code", "known_error": "In our tests on 61 crystals, our DFT code and VASP agreed within 0.05 eV on a centre and 1 point on a share nine times in ten, but another choice of orbitals often changes a share by 10 to 60% of itself, and typically moves a centre by 0.1 eV, or by 0.3 for an early metal's d and 0.7 for a metal's p."}, "notes": ["Our DFT code projects the states on free atoms' orbitals, made orthogonal by Löwdin's method, and our own script averages over energy, so counts and shares are approximate.", "A shell's centre is the mean energy of the middle 80% of its filled states, over all its element's atoms, and its marks are the means around their 10% and 90% points. Its count includes its share of the bonds, so a formally empty shell has one too.", "Energies are from the Fermi level, and states are counted down to −17 eV. A shell may have gaps between its marks, so its centre is a mean and needn't be a level. Weight in a distant band can pull a mark far out, and the centre too.", "Densities of states are of both spins, and are converged to about 5%, except beside narrow peaks and in dips. Those at the Fermi level are averaged over about 0.1 eV, so beside a steep edge they take in its tail.", "The rest of the states lies in shells that aren't named, such as most elements' outer s, or in no orbital, as between the atoms. Most metals' empty p shells aren't projected on, so their neighbours' counts and shares take in part of that weight.", "These states are calculated without spin–orbit coupling, which would split Hf 5d."], "structure": {"cell": {"a": 6.137, "c": 4.971}, "sites": [["Hf", "6h", 0.8295, 0.659, 0.25], ["Al", "2c", "1/3", "2/3", 0.25]], "relaxed_in": "r²SCAN", "starting_structure": "a calculated one from the Materials Project"}, "values": {"filled_shells": {"Hf 5d": {"electrons_per_atom": 3.1, "centre_eV": -1.61, "lower_mark_eV": -4.1, "upper_mark_eV": -0.3}, "Al 3p": {"electrons_per_atom": 2.3, "centre_eV": -2.55, "lower_mark_eV": -5.0, "upper_mark_eV": -0.8}}, "states_at_the_fermi_level_per_eV_per_atom": 0.53, "mean_states_per_eV_per_atom_in_ranges_from_the_fermi_level": {"−1.5 to 0 eV": 0.91, "−0.3 to 0 eV": 1.08, "0 to 0.3 eV": 0.32, "0 to 1.5 eV": 0.82}, "shares_at_the_fermi_level_percent": {"Hf 5d": 84, "Al 3p": 7, "the rest": 9}, "states_at_the_fermi_level_per_eV_per_atom_of_its_element": {"Hf 5d": 0.59, "Al 3p": 0.14}}, "ground_state": {"method": "r²SCAN", "program": "our DFT code", "energy_above_hull_meV_per_atom": 18, "magnetic_order": "none"}, "notes_on_the_results": {"notes": ["Within 1.5 eV of the Fermi level the density of states, per eV and atom and averaged over about 0.1 eV, is highest (1.29) at +1.05 eV. Within 1.5 eV of the Fermi level it is lowest (0.32) at +0.15 eV."]}, "run_times": {"this_property": ["Our DFT code, r²SCAN single point with density of states (8 atoms, 7×7×7 k-mesh, 13×13×13 k-mesh for the density of states): 63 s on 4 vCPUs (Intel Xeon)."]}}